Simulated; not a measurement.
{"formula": "Sr3Al2Bi4", "space_group": "C2/c", "property": "surface energy and band edges", "of": {"face": "(1 1 0)", "termination": "half a plane of Sr, with Bi at 0.54 Å beneath it as cut"}, "method": {"name": "r²SCAN+rVV10 on a slab, with HSE06 for the band edges that are marked so", "program": "dft", "known_error": "In our tests on ten faces, ionisation energies were on average 0.4 eV off in HSE06 and 0.8 in r²SCAN, and up to 1.1 and 1.7 too low (MgO), and seven faces' affinities 0.3 and 0.4 eV off on average, and up to 0.9 and 1.2; the surface energy is untested."}, "notes": ["The cut leaves half of one plane on each side, and a face that ends in a whole plane can have very different values.", "The cut breaks 8.8 Sr–Bi (3.34 to 3.41 Å) and 2.9 Al–Bi (2.80 Å) bonds per nm², besides 2.9 Sr–Al (3.82 Å) contacts, for the two new faces together.", "The slab is bare and stoichiometric. A learned potential (PET-OMat) chose its cut and starting positions, from which r²SCAN+rVV10 relaxed it, with its middle held. A reconstruction may have been missed.", "The remaining notes are on the crystal's structure and ground state.", "The ground state's two gaps alone don't show whether spin–orbit coupling has inverted the bands.", "Without spin–orbit coupling, the gap in r²SCAN+rVV10 of a compound of Pb, Bi or Po can be far wider than the real one, as it is in PbTe and Bi₂Te₃.", "With spin–orbit coupling a gap in r²SCAN+rVV10 is usually too narrow, unless the bands are inverted, so it needn't be nearer the real one than the gap without."], "caution": "Some of these results are doubtful; see the notes after them.", "structure": {"cell": {"a": 14.705, "b": 11.455, "c": 7.319, "beta": 91.61}, "sites": [["Sr", "4e", 0, 0.1002, 0.25], ["Sr", "8f", 0.1235, 0.375, 0.9766], ["Al", "8f", 0.2059, 0.1229, 0.5804], ["Bi", "8f", 0.1111, 0.3278, 0.4783], ["Bi", "8f", 0.1542, 0.0889, 0.9329]], "relaxed_in": "r²SCAN+rVV10", "starting_structure": "a calculated one from the Alexandria database", "slab": {"atoms": 54, "thickness_A": 27.1, "surface_cell": {"a": 7.32, "b": 9.32, "gamma": 88.7}}}, "values": {"surface_energy_J_per_m2": 0.65, "ionisation_energy_eV": 2.98, "electron_affinity_eV": 2.44, "ionisation_energy_hse06_eV": 3.02, "electron_affinity_hse06_eV": 2.39, "gap_at_face_eV": 0.53, "tensile_surface_stress_averaged_over_directions_N_per_m": 0.2, "outer_atoms_move_out_from_slab_middle_A": {"Sr": -0.32}}, "ground_state": {"method": "r²SCAN+rVV10", "program": "dft", "energy_above_hull_meV_per_atom": 13, "magnetic_order": "none"}, "notes_on_the_results": {"notes": ["The values leave out spin–orbit coupling, which takes the crystal's gap from 0.53 to 0.12 eV, and can move both band edges. If it inverts the bands, the real face may have states that cross the gap.", "Another cut of this face gives 0.6 J/m²."]}, "run_times": {"this_property": ["The learned potential PET-OMat, first guess at the structure, which DFT may not use (18 atoms): 9 s on 4 vCPUs (AMD EPYC).", "The learned potential PET-OMat, screening and relaxations of candidate slabs, 3 runs (at most 128 atoms): from 95 s (1 face) to 9.2 min (13 faces) on 16 vCPUs (AMD EPYC), summing to 13 min.", "r²SCAN+rVV10 relaxation in a fixed cell, 10 runs (cell with vacuum): from 35 s (36 atoms, 12 k-points, 4 steps) to 4.7 min (108 atoms, 4 k-points, 9 steps) on 16 vCPUs (Intel Xeon), summing to 17 min.", "r²SCAN+rVV10 single point, 18 runs: from 12 s (18 atoms, 4×4×4 k-mesh) to 2.7 min (108 atoms, 6 k-points, cell with vacuum) on 16 vCPUs, summing to 17 min.", "r²SCAN+rVV10 single point with band energies, 7 runs: from 9 s (18 atoms, 36 k-points, bands at 1 k-point) to 5.1 min (108 atoms, 6 k-points, bands at 12 k-points, cell with vacuum) on 16 vCPUs (Intel Xeon), summing to 15 min.", "HSE06 single point with band energies (18 atoms, 36 k-points, bands at 1 k-point): 30 s on 32 vCPUs (Intel Xeon).", "HSE06 single point, 5 runs (cell with vacuum): from 2.5 min to 6.1 min (both of those: 36 atoms, 6 k-points) on 16 vCPUs (Intel Xeon), summing to 19 min.", "Together these used 22 vCPU-hours.", "These runs were for 5 cuts of its faces together."]}}